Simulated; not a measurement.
{"formula": "Ba3As2S8", "space_group": "P-3m1", "property": "band gap under pressure", "method": {"name": "r²SCAN+rVV10, from cells of slightly less and more volume with the shape and atoms relaxed, at 0 K", "program": "dft", "known_error": "In our tests of r²SCAN on nine mostly stiff crystals without moments, the gap's dE/d ln V was on average 1.0 eV from the measured one and its dE/dP 7 meV per GPa, though a soft crystal's error per GPa can be many times that."}, "notes": ["The remaining notes are on the crystal's structure and ground state.", "The gap in r²SCAN+rVV10 is typically 20 to 30% too narrow, by our tests."], "structure": {"cell": {"a": 6.722, "c": 8.786}, "sites": [["Ba", "1a", 0, 0, 0], ["Ba", "2d", "1/3", "2/3", 0.3755], ["As", "2d", "1/3", "2/3", 0.7875], ["S", "2d", "1/3", "2/3", 0.0301], ["S", "6i", 0.1632, 0.8368, 0.6894]], "relaxed_in": "r²SCAN+rVV10", "starting_structure": "a guess, made by putting other elements into another crystal's structure, and relaxing or resizing it with learned potentials"}, "values": {"gap_slope_with_pressure_meV_per_GPa": -56.4, "gap_slope_with_log_volume_eV": 2.14, "least_direct_gap_slope_with_log_volume_eV": 2.13, "hydrostatic_bulk_modulus_GPa": 38.0}, "ground_state": {"method": "r²SCAN+rVV10", "program": "dft", "energy_above_hull_meV_per_atom": 16, "band_gap_eV": 1.45, "magnetic_order": "none"}, "notes_on_the_results": {"notes": ["With 2% less and more volume (steps of 0.02 in ln V), and the shape and atoms relaxed, the pressure changes by +0.80 and −0.72 GPa, which is a bulk modulus of 38.0 GPa. Each 1% of volume changes a by 0.37% and c by 0.26%.", "The r²SCAN+rVV10 gap changes by −44 meV when squeezed and by +42 meV when stretched, so dE/d ln V is 2.14 eV and dE/dP is −56.4 meV per GPa.", "The gap stays direct, so the least direct gap has nearly the same slope.", "The remaining notes are on the crystal's structure and ground state.", "The crystal lies 16 meV per atom above another structure of this formula, one built by analogy with a form of Ba₃P₂S₈, in space group P2_1/c."]}, "run_times": {"this_property": ["r²SCAN+rVV10 relaxation in a fixed cell, 5 runs (13 atoms, 144 k-points): from 8 s (3 steps) to 22 s (6 steps) on 16 vCPUs (Intel Xeon), summing to 69 s.", "r²SCAN+rVV10 single point with band energies, 3 runs (13 atoms, 36 k-points, bands at 14 k-points): 13 s each on 4 vCPUs (Intel Xeon), summing to 39 s.", "Together these used 21 vCPU-minutes."]}}